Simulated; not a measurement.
{"series": "Guests making the same hops into vacancies of amorphous W₅₀Si₂₀N₃₀, in which only the guest changes", "guest": "Re", "host": "amorphous W₅₀Si₂₀N₃₀", "what": "One Re atom on a site of W, hopping into a vacancy of that site's element beside it. A real glass needn't diffuse by vacancies, which can close up, above all when it's warm.", "method": "Plane-wave PAW DFT in our DFT code, in neutral cells at the host's own lattice, with a Gaussian smearing of 0.1 eV and no vibrational terms. r²SCAN relaxed the atoms to about 0.025 eV/Å, and ran climbing-image elastic bands to 0.06, at the one k-point (¼, ¼, ¼) and without the program's default test that a top has only one unstable direction. Its energies are single points with a search for lower electronic states, on a shifted 2×2×2 mesh, with a smooth cutoff centred on 510 eV, and are extrapolated to no smearing. PBEsol and RPBE have the same structures, scaled to the host's volume in that functional, with no relaxation or search of their own, so a very low barrier can come out negative. They start from r²SCAN's state, or for a foreign guest from V to Ni afresh, with a moment on it.", "search": "The learned potential PET-MAD-S 1.6 tried 24 random vacancies, each with up to three of its nearest like atoms. 24 stayed open at both ends of a hop with a barrier, and each took its easiest such hop. r²SCAN ran 12 of them for the host's own atom, and these are among those that it confirmed. So they aren't a fair sample of all its sites, and probably favour that atom over a guest. A guest starts from that atom's band. The potential also relaxed three bowed paths for it, and r²SCAN ran the lowest that went another way, if that was about as low. Other neighbours' hops, and the vacancy's way back round the guest, weren't tried.", "definitions": "The substitution energy is that of exchanging a host atom for the guest, with both elements as reservoirs. It and the binding count from any lower state to which the host relaxed once its atom was put back (host_settled_by_eV). A vacancy's formation energy is against its own element too. The binding is positive where the guest makes the vacancy cheaper to form. The barrier is the path's top over its start. The activation over the host's own atom is the guest's barrier, less that atom's on the same hop and less the binding. An element's reference is its crystal, relaxed in each functional: hexagonal close-packed Re; body-centred cubic W. A rate is (kT/h) exp(−barrier/kT), with that prefactor assumed, for a guest that is already at the start. It ignores the hop back, and so is no rate of diffusion. Neighbours lie within 0.45 Å of the sum of the two covalent radii. Charges and volumes are Bader's, and are null where the program warned of unstable basins at or beside the guest, and for Be, whose charges proved erratic. Moments are Hirshfeld's, and in a host that is otherwise no magnet a small one on the cell alone may be an artefact. atoms_near lists those within 3.6 Å of the guest, by their x, y and z from it in Å. band is at the one k-point, and gives each image's distance of the guest from its start in Å, and its energy in eV. Of the other bands, an unfinished one was usually stopped as too high, so its top is no saddle, and one to no well ends under 0.05 eV below its top. band's_warnings are the program's own codes. estimated_change_at_a_relaxed_volume_eV comes from the pressures and the bulk modulus, and isn't included in any value.", "lab_check": "This sort of host hasn't been checked. In metallic glasses, changes between guests in the main method's mean activation over the host's own atom missed those in measured activation energies of diffusion by 105% of their size.", "known_errors": "Sites differ, and one guest's barriers in one host scatter by a median 60% of their mean. A missed path leaves a barrier too high. Twice as many bowed paths from another seed moved 48 barriers by a mean of 0.000 eV (0.0% of their mean size). Going from the one k-point to the mesh moved 1309 barriers of voids and vacancies by a mean of 0.05 eV (5% of their mean size), and a 3×3×3 mesh then moved 16 voids' barriers by a mean of 0.02 eV (1% of their mean size). VASP's r²SCAN, on the same structures, differed from 23 barriers by a mean of 0.005 eV (0.5% of their mean size). The test of a top's order left 13 voids' barriers unchanged, 12 of them in metallic glasses. Three more, in trial cells of nitrides, gave no comparison, as the repeat found a lower start. No larger cell was tried.", "note": "These cells have only 0.4 to 0.9 N beside each Si, against 2.2 to 3.2 in our W–Si–N glasses with more N. So fast a quench may leave too few Si–N bonds, and the effect on these values is untested.", "the_host": {"cells": "3 periodic cells with no surface, chosen from four or five for a low energy and no strong Bragg peak, though so small a cell can be partly ordered or demixed. Learned potentials quenched them from the melt (NEP89, under 1 GPa, at about 8 and 30 K/ps; PET-MAD-S 1.6 at about 200 K/ps), with springs to keep hot anions from pairing. The learned PET-MAD-S 1.6 annealed each briefly and kept whichever of 340 or more local disturbances, swaps of unlike atoms among them, lowered it, and r²SCAN relaxed it to about zero stress. Such a glass can still settle further, and a deposited film can be more porous, less pure or crystalline.", "atoms_in_a_cell": {"N": 33, "Si": 22, "W": 55}, "in_r²SCAN_without_spin": {"density_g_cm3": 13.04, "one_cell's_rough_bulk_modulus_GPa": 250, "states_at_the_Fermi_level_per_eV_and_atom": 0.35, "mean_Bader_charges_e": {"N": -1.6, "Si": 0.22, "W": 0.87}}}, "over_the_hops": {"on_W_sites": {"substitution_energy_eV": {"count": 4, "mean": {"r²SCAN": 0.36, "PBEsol": 0.43, "RPBE": 0.38}, "r²SCAN's_range": [0.02, 0.85], "r²SCAN's_standard_error": 0.19, "methods'_agreement_beyond_0.05_eV": {"on_each_member's_sign": {"agree": 3, "disagree": 0, "too_close_to_tell": 1}, "on_each_pair's_order": {"agree": 5, "disagree": 0, "too_close_to_tell": 1}}}, "binding_to_the_vacancy_eV": {"count": 4, "mean": {"r²SCAN": -0.04, "PBEsol": -0.04, "RPBE": -0.03}, "r²SCAN's_range": [-0.07, 0.0], "r²SCAN's_standard_error": 0.01, "methods'_agreement_beyond_0.05_eV": {"on_each_member's_sign": {"agree": 1, "disagree": 0, "too_close_to_tell": 3}, "on_each_pair's_order": {"agree": 1, "disagree": 0, "too_close_to_tell": 5}}}, "barrier_eV": {"count": 4, "mean": {"r²SCAN": 1.18, "PBEsol": 1.21, "RPBE": 1.13}, "r²SCAN's_range": [0.2, 2.41], "r²SCAN's_standard_error": 0.48, "methods'_agreement_beyond_0.05_eV": {"on_each_member's_sign": {"agree": 4, "disagree": 0}, "on_each_pair's_order": {"agree": 6, "disagree": 0}}}, "activation_over_the_host's_own_atom_eV": {"count": 4, "mean": {"r²SCAN": 0.01, "PBEsol": -0.01, "RPBE": 0.02}, "r²SCAN's_range": [-0.25, 0.25], "r²SCAN's_standard_error": 0.11, "methods'_agreement_beyond_0.05_eV": {"on_each_member's_sign": {"agree": 3, "disagree": 0, "too_close_to_tell": 1}, "on_each_pair's_order": {"agree": 5, "disagree": 1}}}}}, "hops": [{"hop": 1, "cell": 1, "between_sites_of": "W", "barrier_eV": {"r²SCAN": 0.67, "PBEsol": 0.75, "RPBE": 0.62}, "end_over_start_eV": {"r²SCAN": -0.17, "PBEsol": -0.12, "RPBE": -0.15}, "substitution_energy_eV": {"r²SCAN": 0.47, "PBEsol": 0.55, "RPBE": 0.48}, "binding_to_the_vacancy_eV": {"r²SCAN": -0.05, "PBEsol": -0.03, "RPBE": -0.05}, "activation_over_the_host's_own_atom_eV": {"r²SCAN": 0.1, "PBEsol": 0.05, "RPBE": 0.07}, "barrier_of_the_host's_own_atom_eV": {"r²SCAN": 0.62, "PBEsol": 0.72, "RPBE": 0.6}, "vacancy's_formation_energy_with_no_guest_eV": {"r²SCAN": 0.87, "PBEsol": 1.11, "RPBE": 0.58}, "log10_of_the_hop's_rate_per_s": {"100 °C": {"r²SCAN": 3.9, "PBEsol": 2.8, "RPBE": 4.5, "spread": 1.7}, "400 °C": {"r²SCAN": 8.2, "PBEsol": 7.5, "RPBE": 8.5, "spread": 1.0}}, "in_r²SCAN": {"with_no_vacancy": {"distance_from_the_site_Å": 0.2, "neighbours": {"N": {"count": 4, "shortest_Å": 2.13, "mean_Å": 2.17}, "Si": {"count": 3, "shortest_Å": 2.5, "mean_Å": 2.82}, "W": {"count": 6, "shortest_Å": 2.49, "mean_Å": 3.01}}, "charge_e": 0.64, "volume_Å³": 15.3, "moment_μB": 0.0}, "at_the_start": {"neighbours": {"N": {"count": 4, "shortest_Å": 2.05, "mean_Å": 2.16}, "Si": {"count": 2, "shortest_Å": 2.48, "mean_Å": 2.7}, "W": {"count": 4, "shortest_Å": 2.76, "mean_Å": 2.96}}, "charge_e": 0.77, "volume_Å³": 17.0, "moment_μB": 0.0, "atoms_near": "N -1.82 -0.33 -0.87; N 0.93 -1.37 1.37; N -0.14 1.68 -1.43; N 2.21 0.20 -0.35; Si 0.93 -1.35 -1.86; W -2.02 1.79 -0.57; W 1.88 2.20 -0.12; Si 2.47 -1.46 0.54; W -1.42 -2.40 -1.06; W -3.00 -0.72 0.76; Si 0.24 0.99 -3.03; N 2.17 -2.31 -1.01; N -1.06 1.73 2.76; N -0.56 -3.36 0.54; N 0.48 3.47 0.36"}, "at_the_top": {"neighbours": {"N": {"count": 2, "shortest_Å": 2.02, "mean_Å": 2.03}, "Si": {"count": 1, "shortest_Å": 2.58, "mean_Å": 2.58}, "W": {"count": 4, "shortest_Å": 2.65, "mean_Å": 2.91}}, "charge_e": 0.62, "volume_Å³": 18.2, "moment_μB": 0.0, "atoms_near": "N -1.53 -0.11 -1.31; N 1.33 -1.06 1.13; Si 1.23 -1.04 -2.01; W -2.56 -0.49 0.48; N 0.25 2.05 -1.76; W -1.64 2.03 -0.92; W -1.07 -2.19 -1.33; N 2.95 0.49 -0.52; Si 2.89 -1.08 0.30; N -0.14 -3.17 0.28; N -0.63 1.94 2.47; W 2.39 2.46 -0.34; N 2.53 -2.00 -1.22; Si 0.66 1.25 -3.29"}, "moving_most_across_the_top": "the guest", "at_the_end": {"neighbours": {"N": {"count": 3, "shortest_Å": 1.99, "mean_Å": 2.08}, "W": {"count": 7, "shortest_Å": 2.65, "mean_Å": 3.05}}, "charge_e": 0.83, "volume_Å³": 17.5, "moment_μB": 0.0}, "jump_Å": 2.06, "neighbours_left_behind": 7, "other_atoms_that_moved_over_1_Å": [], "band": [[0.0, 0.0], [0.1, 0.21], [0.5, 0.77], [0.9, 0.54], [1.2, 0.73], [1.5, 0.0], [1.5, -0.22], [1.7, 0.06], [2.1, -0.02]], "band's_warnings": ["neb_end_point"], "other_bands'_tops_eV": ["0.93"], "moved_with_spin": false, "rise_in_the_cell's_pressure_from_start_to_top_GPa": -0.12, "estimated_change_at_a_relaxed_volume_eV": {"barrier": 0.0}}}, {"hop": 2, "cell": 2, "between_sites_of": "W", "barrier_eV": {"r²SCAN": 2.41, "PBEsol": 2.22, "RPBE": 2.31}, "end_over_start_eV": {"r²SCAN": 2.09, "PBEsol": 1.81, "RPBE": 1.96}, "substitution_energy_eV": {"r²SCAN": 0.02, "PBEsol": 0.17, "RPBE": 0.05}, "binding_to_the_vacancy_eV": {"r²SCAN": 0.0, "PBEsol": 0.07, "RPBE": -0.02}, "activation_over_the_host's_own_atom_eV": {"r²SCAN": 0.25, "PBEsol": 0.23, "RPBE": 0.24}, "barrier_of_the_host's_own_atom_eV": {"r²SCAN": 2.16, "PBEsol": 1.92, "RPBE": 2.09}, "vacancy's_formation_energy_with_no_guest_eV": {"r²SCAN": 1.07, "PBEsol": 1.34, "RPBE": 0.92}, "log10_of_the_hop's_rate_per_s": {"100 °C": {"r²SCAN": -19.7, "PBEsol": -17.1, "RPBE": -18.3, "spread": 2.6}, "400 °C": {"r²SCAN": -4.9, "PBEsol": -3.5, "RPBE": -4.1, "spread": 1.4}}, "in_r²SCAN": {"with_no_vacancy": {"distance_from_the_site_Å": 0.1, "neighbours": {"N": {"count": 1, "shortest_Å": 2.0, "mean_Å": 2.0}, "Si": {"count": 3, "shortest_Å": 2.49, "mean_Å": 2.56}, "W": {"count": 9, "shortest_Å": 2.73, "mean_Å": 3.03}}, "charge_e": -0.17, "volume_Å³": 16.9, "moment_μB": 0.0}, "at_the_start": {"neighbours": {"N": {"count": 1, "shortest_Å": 2.0, "mean_Å": 2.0}, "Si": {"count": 3, "shortest_Å": 2.55, "mean_Å": 2.57}, "W": {"count": 8, "shortest_Å": 2.58, "mean_Å": 3.01}}, "charge_e": -0.07, "volume_Å³": 17.3, "moment_μB": 0.0}, "at_the_top": {"neighbours": {"N": {"count": 2, "shortest_Å": 2.11, "mean_Å": 2.19}, "Si": {"count": 2, "shortest_Å": 2.57, "mean_Å": 2.62}, "W": {"count": 8, "shortest_Å": 2.57, "mean_Å": 3.11}}, "charge_e": 0.28, "volume_Å³": 17.5, "moment_μB": 0.0, "atoms_near": "N 1.27 -0.71 1.53; N -1.88 0.07 -1.24; W 1.05 1.29 1.96; Si 2.36 -1.01 0.18; Si -0.75 -2.54 -0.23; W -0.64 2.76 0.12; W -2.71 0.92 0.49; N 0.49 -0.74 -2.90; W 2.11 0.34 -2.18; W 2.36 2.23 -0.25; Si -1.32 1.60 2.55; W 1.15 -2.45 -1.88; W -1.48 -1.26 -2.79; N 2.22 -2.76 -0.03; W -2.84 -1.96 0.92"}, "moving_most_across_the_top": "the guest", "at_the_end": {"neighbours": {"N": {"count": 3, "shortest_Å": 2.03, "mean_Å": 2.09}, "Si": {"count": 2, "shortest_Å": 2.59, "mean_Å": 2.61}, "W": {"count": 9, "shortest_Å": 2.86, "mean_Å": 3.12}}, "charge_e": 0.63, "volume_Å³": 15.7, "moment_μB": 0.0}, "jump_Å": 2.84, "neighbours_left_behind": 8, "other_atoms_that_moved_over_1_Å": [], "band": [[0.0, 0.0], [0.1, 0.18], [0.5, 0.83], [1.1, 1.71], [1.7, 2.2], [2.0, 2.23], [2.4, 2.43], [2.9, 2.39], [2.8, 2.06]], "moved_with_spin": false, "rise_in_the_cell's_pressure_from_start_to_top_GPa": -0.97, "estimated_change_at_a_relaxed_volume_eV": {"barrier": -0.04}}}, {"hop": 3, "cell": 2, "between_sites_of": "W", "barrier_eV": {"r²SCAN": 0.2, "PBEsol": 0.42, "RPBE": 0.27}, "end_over_start_eV": {"r²SCAN": -0.95, "PBEsol": -0.71, "RPBE": -0.98}, "substitution_energy_eV": {"r²SCAN": 0.85, "PBEsol": 0.83, "RPBE": 0.83}, "binding_to_the_vacancy_eV": {"r²SCAN": -0.03, "PBEsol": -0.05, "RPBE": 0.02}, "activation_over_the_host's_own_atom_eV": {"r²SCAN": -0.25, "PBEsol": -0.12, "RPBE": -0.2}, "barrier_of_the_host's_own_atom_eV": {"r²SCAN": 0.49, "PBEsol": 0.6, "RPBE": 0.44}, "log10_of_the_hop's_rate_per_s": {"100 °C": {"r²SCAN": 10.2, "PBEsol": 7.2, "RPBE": 9.3, "spread": 3.0}, "400 °C": {"r²SCAN": 11.6, "PBEsol": 10.0, "RPBE": 11.1, "spread": 1.6}}, "in_r²SCAN": {"with_no_vacancy": {"distance_from_the_site_Å": 0.1, "neighbours": {"N": {"count": 4, "shortest_Å": 1.96, "mean_Å": 2.06}, "W": {"count": 8, "shortest_Å": 2.65, "mean_Å": 3.01}}, "charge_e": 1.04, "volume_Å³": 14.5, "moment_μB": 0.0}, "at_the_start": {"neighbours": {"N": {"count": 4, "shortest_Å": 1.84, "mean_Å": 2.07}, "W": {"count": 7, "shortest_Å": 2.66, "mean_Å": 3.07}}, "charge_e": 1.22, "volume_Å³": 15.2, "moment_μB": 0.0, "atoms_near": "N 1.72 -0.67 -0.03; N -0.94 -1.67 -0.35; N -0.89 1.79 0.16; N 0.21 0.64 -2.41; W -1.04 1.20 2.13; W 0.95 -2.61 0.02; W -1.28 -1.80 1.74; W -0.95 -1.07 -2.49; N 0.91 -2.18 -2.02; W -2.89 1.78 -0.06; W 0.24 3.42 0.57; Si -3.40 -0.46 0.56; W 1.69 1.95 -2.35"}, "at_the_top": {"neighbours": {"N": {"count": 3, "shortest_Å": 1.9, "mean_Å": 2.1}, "Si": {"count": 1, "shortest_Å": 2.52, "mean_Å": 2.52}, "W": {"count": 6, "shortest_Å": 2.66, "mean_Å": 3.02}}, "charge_e": 0.71, "volume_Å³": 17.7, "moment_μB": 0.0, "atoms_near": "N 1.21 -1.17 -0.86; N -1.57 1.14 -0.57; N -1.30 -1.71 -1.02; Si 0.58 1.79 1.68; W -2.06 0.89 1.43; W 0.01 -0.87 2.77; W -0.49 2.90 -0.28; W -1.92 -2.20 0.89; W 0.34 -2.94 -0.79; N -0.40 0.23 -3.34; W 3.19 -0.88 -1.07; N 3.06 -1.61 0.78"}, "moving_most_across_the_top": "the guest", "at_the_end": {"neighbours": {"N": {"count": 2, "shortest_Å": 2.07, "mean_Å": 2.08}, "Si": {"count": 1, "shortest_Å": 2.73, "mean_Å": 2.73}, "W": {"count": 8, "shortest_Å": 2.55, "mean_Å": 2.95}}, "charge_e": 0.14, "volume_Å³": 18.1, "moment_μB": 0.0}, "jump_Å": 2.58, "neighbours_left_behind": 7, "other_atoms_that_moved_over_1_Å": [], "band": [[0.0, 0.0], [0.1, -0.02], [0.6, 0.15], [1.2, 0.17], [1.6, -0.4], [1.6, -0.79], [2.0, -0.94], [2.2, -1.08], [2.2, -0.64], [2.6, -0.82], [2.6, -1.01]], "band's_warnings": ["neb_end_point"], "moved_with_spin": false, "rise_in_the_cell's_pressure_from_start_to_top_GPa": -0.6, "estimated_change_at_a_relaxed_volume_eV": {"barrier": -0.02}}}, {"hop": 4, "cell": 3, "between_sites_of": "W", "barrier_eV": {"r²SCAN": 1.44, "PBEsol": 1.45, "RPBE": 1.32}, "end_over_start_eV": {"r²SCAN": -0.79, "PBEsol": -0.66, "RPBE": -0.75}, "substitution_energy_eV": {"r²SCAN": 0.09, "PBEsol": 0.17, "RPBE": 0.14}, "binding_to_the_vacancy_eV": {"r²SCAN": -0.07, "PBEsol": -0.17, "RPBE": -0.08}, "activation_over_the_host's_own_atom_eV": {"r²SCAN": -0.07, "PBEsol": -0.21, "RPBE": -0.04}, "barrier_of_the_host's_own_atom_eV": {"r²SCAN": 1.58, "PBEsol": 1.82, "RPBE": 1.44}, "vacancy's_formation_energy_with_no_guest_eV": {"PBEsol": 1.72, "RPBE": 1.43}, "log10_of_the_hop's_rate_per_s": {"100 °C": {"r²SCAN": -6.6, "PBEsol": -6.7, "RPBE": -5.0, "spread": 1.7}, "400 °C": {"r²SCAN": 2.3, "PBEsol": 2.3, "RPBE": 3.2, "spread": 0.9}}, "in_r²SCAN": {"with_no_vacancy": {"distance_from_the_site_Å": 0.1, "neighbours": {"N": {"count": 1, "shortest_Å": 2.02, "mean_Å": 2.02}, "Si": {"count": 3, "shortest_Å": 2.45, "mean_Å": 2.52}, "W": {"count": 8, "shortest_Å": 2.82, "mean_Å": 3.01}}, "charge_e": -0.02, "volume_Å³": 17.0, "moment_μB": 0.0}, "at_the_start": {"neighbours": {"N": {"count": 1, "shortest_Å": 2.03, "mean_Å": 2.03}, "Si": {"count": 3, "shortest_Å": 2.44, "mean_Å": 2.48}, "W": {"count": 7, "shortest_Å": 2.67, "mean_Å": 2.98}}, "charge_e": -0.08, "volume_Å³": 17.1, "moment_μB": 0.0, "atoms_near": "N -0.07 -0.39 -1.99; Si -1.13 0.34 2.13; Si 1.50 1.94 -0.17; Si -2.35 0.57 -0.78; W -1.16 2.33 0.62; N 1.77 -2.02 0.56; W -2.25 -1.58 0.67; W 1.81 0.34 -2.25; W 2.80 -0.21 0.82; W 0.81 -1.29 2.57; W -0.03 -3.03 0.26; N -2.11 1.24 -2.41; W -0.04 -2.23 -2.72"}, "at_the_top": {"neighbours": {"Si": {"count": 3, "shortest_Å": 2.38, "mean_Å": 2.56}, "W": {"count": 6, "shortest_Å": 2.68, "mean_Å": 2.99}}, "charge_e": -0.4, "volume_Å³": 20.7, "moment_μB": 0.0}, "moving_most_across_the_top": "the guest", "at_the_end": {"neighbours": {"N": {"count": 1, "shortest_Å": 2.11, "mean_Å": 2.11}, "Si": {"count": 2, "shortest_Å": 2.33, "mean_Å": 2.5}, "W": {"count": 9, "shortest_Å": 2.69, "mean_Å": 2.97}}, "charge_e": -0.36, "volume_Å³": 18.4, "moment_μB": 0.0}, "jump_Å": 2.75, "neighbours_left_behind": 6, "other_atoms_that_moved_over_1_Å": [], "band": [[0.0, 0.0], [0.1, 0.03], [0.2, 0.01], [0.2, 0.28], [0.6, 0.57], [1.2, 1.42], [1.7, 1.13], [1.8, 1.16], [2.2, 0.97], [2.7, -0.31], [2.8, -0.68]], "moved_with_spin": false, "rise_in_the_cell's_pressure_from_start_to_top_GPa": -0.18, "estimated_change_at_a_relaxed_volume_eV": {"barrier": -0.01}}}], "run_times": ["r²SCAN relaxations and elastic bands in our DFT code, for a hop into a vacancy, 4 runs (109 atoms): 31 to 70 s each on one H200.", "searches for lower electronic states, and single points in r²SCAN, PBEsol and RPBE, in our DFT code, 4 runs (109 atoms): 2,200 to 2,543 s each on 16 vCPUs (AMD EPYC).", "a search for paths on the learned potential PET-MAD-S 1.6, 4 runs (109 atoms): 483 to 881 s each on 4 vCPUs (AMD EPYC, Intel Xeon).", "r²SCAN relaxations and elastic bands in our DFT code, for a hop into a vacancy, 4 runs (109 atoms): 42 to 60 s each on one H100.", "searches for lower electronic states, and single points in r²SCAN, PBEsol and RPBE, in our DFT code, 8 runs (109 to 110 atoms): 31 to 94 s each on one H100.", "r²SCAN relaxations in our DFT code, of a guest on the host's site, 4 runs (110 atoms): 134 to 224 s each on 8 vCPUs (AMD EPYC 9755, Intel Xeon 6975P-C).", "r²SCAN relaxation of an element's crystal in our DFT code, 2 runs (1 to 2 atoms): 9 to 13 s each on 8 vCPUs (AMD EPYC).", "PBEsol relaxation of an element's crystal in our DFT code, 2 runs (1 to 2 atoms): 7 to 9 s each on 8 vCPUs (AMD EPYC).", "RPBE relaxation of an element's crystal in our DFT code, 2 runs (1 to 2 atoms): 8 to 10 s each on 8 vCPUs (AMD EPYC).", "searches for lower electronic states, and single points in r²SCAN, PBEsol and RPBE, in our DFT code, 3 runs (110 atoms): 29 to 40 s each on one H200."]}